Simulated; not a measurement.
{"formula": "Ba2CdUO6", "space_group": "Fm-3m", "property": "orbital make-up of the electronic states", "method": {"name": "r²SCAN, with Löwdin's projections of the states", "program": "our DFT code", "known_error": "In our tests on 61 crystals, our DFT code and VASP agreed within 0.05 eV on a centre and 1 point on a share nine times in ten, but another choice of orbitals often changes a share by 10 to 60% of itself, and typically moves a centre by 0.1 eV, or by 0.3 for an early metal's d and 0.7 for a metal's p."}, "notes": ["Our DFT code projects the states on free atoms' orbitals, made orthogonal by Löwdin's method, and our own script averages over energy, so counts and shares are approximate.", "A shell's centre is the mean energy of the middle 80% of its filled states, over all its element's atoms, and its marks are the means around their 10% and 90% points. Its count includes its share of the bonds, so a formally empty shell has one too.", "What a shell has below the lowest energy that is counted, as in the 2s bands of N, O and F, is left out, so its count can be short.", "In our tests against measurement (in arXiv:1505.05245 and arXiv:2007.11150), r²SCAN put the d states of Zn and Cd 1.6 to 3.2 eV too high.", "Energies are from the valence-band top, and states are counted down to −12 eV, or −17 for Ba 5p and Cd 4d. A shell may have gaps between its marks, so its centre is a mean and needn't be a level. Weight in a distant band can pull a mark far out, and the centre too.", "In reality the 5f states of U are much changed by spin–orbit coupling and by correlation, which are left out, so their figures are only a rough guide.", "The shares of the highest filled and the lowest empty state are means over any states that are degenerate with them. Those within 0.3 eV can differ, since a flatter band nearby can outweigh that state.", "The rest of the states lies in shells that aren't named, such as most elements' outer s, or in no orbital, as between the atoms. Most metals' empty p shells aren't projected on, so their neighbours' counts and shares take in part of that weight.", "The empty d shell of Ba is projected on for the shares, and not for the counts.", "The d shells of Ba and U are wide enough to take in part of the neighbours' states, so their weight in the filled states can be too high.", "These states are calculated without spin–orbit coupling, which would split Ba 5p.", "The remaining notes are on the crystal's structure and ground state.", "A real form can lie above another if it is made at high pressure or temperature. DFT can also misrank two forms, as r²SCAN puts rutile above anatase, and hcp Co above bcc.", "Where empty 5f levels set the gap, that in r²SCAN can be far narrower than a hybrid functional's, and we haven't tested it against measurement.", "With spin–orbit coupling a gap in r²SCAN is usually too narrow, so it needn't be nearer the real one than the gap without."], "caution": "The crystal's structure or ground state is in some doubt; see the notes after the results.", "structure": {"cell": {"a": 8.651}, "sites": [["Ba", "8c", 0.25, 0.25, 0.25], ["Cd", "4a", 0, 0, 0], ["U", "4b", 0.5, 0.5, 0.5], ["O", "24e", 0.2606, 0, 0]], "relaxed_in": "r²SCAN", "starting_structure": "a calculated one from the Materials Project"}, "values": {"filled_shells": {"Ba 5p": {"electrons_per_atom": 5.9, "centre_eV": -11.68, "lower_mark_eV": -11.9, "upper_mark_eV": -11.5}, "Cd 4d": {"electrons_per_atom": 9.9, "centre_eV": -6.47, "lower_mark_eV": -6.7, "upper_mark_eV": -4.6}, "U 6d": {"electrons_per_atom": 1.9, "centre_eV": -3.35, "lower_mark_eV": -6.6, "upper_mark_eV": -2.7}, "U 5f": {"electrons_per_atom": 2.5, "centre_eV": -2.1, "lower_mark_eV": -3.1, "upper_mark_eV": -0.4}, "O 2p": {"electrons_per_atom": 4.9, "centre_eV": -2.18, "lower_mark_eV": -4.0, "upper_mark_eV": -0.7}}, "shares_within_0.3_eV_of_the_valence_band_top_percent": {"O 2p": 72, "U 5f": 13, "Cd 4d": 6, "the rest": 8}, "shares_within_0.3_eV_of_the_conduction_band_bottom_percent": {"U 5f": 98, "Ba 5d": 1}, "shares_of_the_highest_filled_state_percent": {"O 2p": 71, "U 5f": 15, "Cd 4d": 6, "the rest": 8}, "shares_of_the_lowest_empty_state_percent": {"U 5f": 98, "Ba 5d": 1, "the rest": 1}}, "ground_state": {"method": "r²SCAN", "program": "our DFT code", "energy_above_hull_meV_per_atom": 20, "magnetic_order": "none"}, "notes_on_the_results": {"notes": ["The highest energy at which Ba 5p holds most of the states is −11.51 eV, and the next band begins 4.60 eV above that.", "The remaining notes are on the crystal's structure and ground state.", "The crystal lies 20 meV per atom above another structure of this formula, one from OQMD in space group C2/m."]}, "run_times": {"this_property": ["Our DFT code, r²SCAN single point with density of states, 2 runs (10 atoms, 5×5×5 k-mesh, 11×11×11 k-mesh for the density of states): 7 to 9 s each on 16 vCPUs (AMD EPYC).", "Of these, the runs added for the analysis of the shells (methods run: r²SCAN) used 2.4 vCPU-minutes.", "Of these, the runs added for the analysis of the band edges (methods run: r²SCAN) used 1.9 vCPU-minutes.", "A calculation may also rest on runs that weren't added for it."]}}